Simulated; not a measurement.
{"formula": "SrPd3Bi3", "space_group": "P6_3/m", "property": "orbital make-up of the electronic states", "method": {"name": "r²SCAN+rVV10, with Löwdin's projections of the states", "program": "our DFT code", "known_error": "In our tests on 61 crystals, our DFT code and VASP agreed within 0.05 eV on a centre and 1 point on a share nine times in ten, but another choice of orbitals often changes a share by 10 to 60% of itself, and typically moves a centre by 0.1 eV, or by 0.3 for an early metal's d and 0.7 for a metal's p."}, "notes": ["Our DFT code projects the states on free atoms' orbitals, made orthogonal by Löwdin's method, and our own script averages over energy, so counts and shares are approximate.", "A shell's centre is the mean energy of the middle 80% of its filled states, over all its element's atoms, and its marks are the means around their 10% and 90% points. Its count includes its share of the bonds, so a formally empty shell has one too.", "Energies are from the Fermi level, and states are counted down to −12 eV, or −17 for Bi 6s and Bi 6p. A shell may have gaps between its marks, so its centre is a mean and needn't be a level. Weight in a distant band can pull a mark far out, and the centre too.", "Densities of states are of both spins, and are converged to about 5%, except beside narrow peaks and in dips. Those at the Fermi level are averaged over about 0.1 eV, so beside a steep edge they take in its tail.", "The rest of the states lies in shells that aren't named, such as most elements' outer s, or in no orbital, as between the atoms. Most metals' empty p shells aren't projected on, so their neighbours' counts and shares take in part of that weight.", "The empty d shell of Sr is projected on for the shares, and not for the counts.", "The d shell of Sr is wide enough to take in part of the neighbours' states, so its weight at the Fermi level can be too high.", "These states are calculated without spin–orbit coupling, which would split Bi 6p."], "structure": {"cell": {"a": 9.22, "c": 4.75}, "sites": [["Sr", "2c", "1/3", "2/3", 0.25], ["Pd", "6h", 0.4538, 0.062, 0.25], ["Bi", "6h", 0.2999, 0.262, 0.25]], "relaxed_in": "r²SCAN+rVV10", "starting_structure": "a calculated one from the Alexandria database"}, "values": {"filled_shells": {"Pd 4d": {"electrons_per_atom": 9.4, "centre_eV": -2.97, "lower_mark_eV": -4.3, "upper_mark_eV": -1.8}, "Bi 6s": {"electrons_per_atom": 1.8, "centre_eV": -10.9, "lower_mark_eV": -12.1, "upper_mark_eV": -5.0}, "Bi 6p": {"electrons_per_atom": 3.3, "centre_eV": -2.9, "lower_mark_eV": -5.1, "upper_mark_eV": -0.5}}, "states_at_the_fermi_level_per_eV_per_atom": 0.56, "mean_states_per_eV_per_atom_in_ranges_from_the_fermi_level": {"−1.5 to 0 eV": 0.53, "−0.3 to 0 eV": 0.48, "0 to 0.3 eV": 0.6, "0 to 1.5 eV": 0.42}, "shares_at_the_fermi_level_percent": {"Bi 6p": 57, "Pd 4d": 21, "Sr 4d": 9, "Bi 6s": 4, "the rest": 9}, "states_at_the_fermi_level_per_eV_per_atom_of_its_element": {"Sr 4d": 0.34, "Pd 4d": 0.28, "Bi 6s": 0.049, "Bi 6p": 0.75}}, "ground_state": {"method": "r²SCAN+rVV10", "program": "our DFT code", "energy_above_hull_meV_per_atom": 79, "magnetic_order": "none"}, "notes_on_the_results": {"notes": ["Within 1.5 eV of the Fermi level the density of states, per eV and atom and averaged over about 0.1 eV, is highest (0.70) at −1.35 eV. Within 1.5 eV of the Fermi level it is lowest (0.23) at +0.75 eV."]}, "run_times": {"this_property": ["Our DFT code, r²SCAN+rVV10 single point with density of states, 2 runs (14 atoms, 200 k-points, 1,134-point k-mesh for the density of states): 50 to 59 s each on 16 vCPUs (Intel Xeon).", "Of these, the runs added for the analysis of the shells (methods run: r²SCAN+rVV10) used 13 vCPU-minutes.", "Of these, the runs added for the analysis of the Fermi level (methods run: r²SCAN+rVV10) used 16 vCPU-minutes.", "A calculation may also rest on runs that weren't added for it."]}}